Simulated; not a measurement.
{"formula": "CuCdGaS3", "space_group": "Cm", "property": "point defect", "of": {"defect": "In on Cd's site"}, "method": {"name": "DD-RSH-CAM supercell at one k-point, with the atoms held where r²SCAN left them after a search in PBEsol, and corrected for its size", "program": "VASP 6.6.1, with our DFT code for the band gap and the permittivities, and pydefect 0.10.1 for the correction", "known_error": "Seventeen donors' levels were 0.19 eV from measured ones on average, but the six deeper than 0.1 eV were 0.4 off and the worst 1.7."}, "notes": ["Charges from +1 to −1 were calculated, in a supercell of 48 atoms whose images lie 9.5 Å apart. There, at one mean-value k-point, away from Γ, VASP relaxed twelve defect structures with PBEsol, and then, with r²SCAN, the best at each charge that the defect held. A relaxation stops, often at its first step in the second functional, once it is predicted to gain under 4 meV more in the first or 8 meV in the second, and that gain is counted. One that runs out of steps may have up to 50 meV left. The size correction (after Kumagai and Oba) uses a static permittivity of 9.8 to 11.1 by axis.", "Only the nearest neighbours are listed, so longer bonds may be left out.", "A shallow level's depth isn't the hybrid's own, since the model takes its mass and permittivity from the study in r²SCAN.", "The remaining notes are on the crystal's structure and ground state.", "r²SCAN puts Cu's and Ag's filled d levels too high, so such a compound's gap is typically 0.6 to 1.1 eV too narrow, and can close."], "values": {"host_band_gap_eV": 2.0, "stable_charges": [1, 0], "transition_levels": [{"charges": "+1/0", "above_valence_band_eV": 1.98, "below_conduction_band_eV": 0.02, "kind": "shallow donor"}]}, "structure": {"cell": {"a": 12.859, "b": 3.847, "c": 5.548, "beta": 115.39}, "sites": [["Cu", "2a", 0, 0, 0], ["Cd", "2a", 0.3315, 0, 0.3166], ["Ga", "2a", 0.6579, 0, 0.6318], ["S", "2a", 0.1497, 0, 0.87], ["S", "2a", 0.5075, 0, 0.2279], ["S", "2a", 0.8307, 0, 0.6121]], "relaxed_in": "r²SCAN", "starting_structure": "a calculated one, made by putting other elements into a structure from the Materials Project or the Crystallography Open Database and relaxing it with the learned potential PET-OMat"}, "ground_state": {"method": "r²SCAN", "program": "our DFT code", "energy_above_hull_meV_per_atom": 28, "magnetic_order": "none"}, "notes_on_the_results": {"notes": ["VASP then ran DD-RSH-CAM on three of the defect's structures and on the perfect cell, with the atoms held. Those are the states that were stable in r²SCAN or might become so, and the hybrid hasn't tested any other charge. The valence-band top is the perfect cell's highest level, moved by r²SCAN's step from its k-point to the true top, and the gap of 2.0 eV is DD-RSH-CAM's by our DFT code. DD-RSH-CAM's share of exact exchange falls from 100% at short range to 14% at long range, which is the inverse of the crystal's electronic permittivity, and is half way between at 0.4 Å. In our tests DD-RSH-CAM gives Cu₂O its measured gap, but makes those of CuCl, CuBr and CuI 0.5 to 0.8 eV too wide.", "As the Fermi level rises through the gap, the defect's charge goes from +1 to 0. (+1/0) is shallow: no deeper state of its electron was found, and a hydrogen-like model with a calculated band mass of 0.16 free-electron masses binds it by roughly 0.021 eV. No negative state was found to be stable in the gap (though the crossing (+1/−1) lies only 0.34 eV inside the conduction band).", "Counting from the valence-band top, the study from r²SCAN's energies, in HSE06's gap of 1.4 eV, has (+1/0) shallow, about 0.021 eV from the conduction-band bottom by a hydrogen-like model.", "At a charge of +1, it has 4 S at 2.49 to 2.54 Å, where Cd had 4 S at 2.51 to 2.58 Å."]}, "run_times": {"this_property": ["Our DFT code, r²SCAN DFPT permittivity and Born charges with their ground state (6 atoms, 320 k-points, further k-points of its own for the field's response): 56 s on 16 vCPUs (AMD EPYC).", "Our DFT code, RPA@r²SCAN dielectric matrix at one q-point with its ground state (6 atoms, 6 k-points, 1,113 empty bands, 150 eV screening cutoff): 24 s on 16 vCPUs (AMD EPYC).", "Our DFT code, DD-RSH-CAM single point (6 atoms, 135 k-points): 68 s on 16 vCPUs (AMD EPYC).", "Our DFT code, DD-RSH-CAM's screened stand-in single point with band energies (6 atoms, 135 k-points, bands at 1 k-point): 79 s on 16 vCPUs (AMD EPYC).", "Our DFT code, r²SCAN single point (6 atoms, 64 k-points): 9 s on 4 vCPUs (AMD EPYC).", "Our DFT code, HSE06 single point with band energies (6 atoms, 135 k-points, bands at 1 k-point): 70 s on 16 vCPUs (AMD EPYC).", "Our DFT code, r²SCAN single point with band energies (6 atoms, 144 k-points, bands at 4 k-points): 10 s on 4 vCPUs (AMD EPYC).", "Our DFT code, r²SCAN DFPT Γ-point phonons, permittivity and Born charges with their ground state (6 atoms, 320 k-points, further k-points of its own for the field's response): 63 s on 16 vCPUs (AMD EPYC).", "pydefect, finite-size charge corrections, 19 runs: 2 to 4 s each on 4 vCPUs, summing to 53 s.", "Its runs, timed or not, include those on the perfect crystal, and the semilocal search for the defect's structures."]}}